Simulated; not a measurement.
{"formula": "Ca2Ta2O7", "space_group": "C2", "property": "the electronic and static permittivities, Born charges and optical vibrations at Γ", "method": {"name": "the dielectric response, starting from the crystal as relaxed in BLYP", "program": "our DFT code", "run_in": "BLYP", "as_run": ["Our DFT code calculated the response to a field and the vibrations at Γ by perturbation theory in BLYP, for the relaxed crystal."], "by_quantity": ["birefringence: BLYP, of the electrons alone, at long wavelengths; in size", "refractive index: BLYP, of the electrons alone, at long wavelengths"], "in_general": "Perturbation theory gives the electronic permittivity and, except in most magnets, the Born charges. Where it can't take the ground state's functional, another stands in. Harmonic vibrations give the ions' part. Against measurements, r²SCAN's electronic permittivity was typically 5% off (HSE06's 2%), at worst 31% high or 66% low, and the top frequency 3%. Across 120 crystals, r²SCAN's static permittivity was typically 4% off below 20, and 21% above. Our DFT code gives the electrons' response and force constants. A repeat uses VASP. Our own scripts take slopes where runs give only forces or Berry phases, impose symmetry and sum rules, find the modes, and apply Gonze and Lee's formulas."}, "notes": ["Our DFT code calculated the response to a field and the vibrations at Γ by perturbation theory in BLYP, for the relaxed crystal."], "caution": "Some of these results are doubtful; see the notes after them.", "values": {"electronic_permittivity": 4.58, "static_permittivity": null, "refractive_index": 2.139, "birefringence": 0.02, "lowest_optical_vibration_at_Γ_in_cm⁻¹": -30, "highest_vibration_at_Γ_without_the_longitudinal_shift_in_cm⁻¹": 878, "highest_vibration_at_Γ_with_the_longitudinal_shift_in_cm⁻¹": 879}, "structure": {"cell": {"a": 12.929, "b": 7.512, "c": 43.33, "beta": 95.69}, "sites": [["Ca", "2a", 0, -0.0063, 0], ["Ca", "2b", 0, 0, 0.5], ["Ca", "4c", 0.0315, 0.2999, 0.3574], ["Ca", "4c", 0.0696, 0.7898, 0.9276], ["Ca", "4c", 0.0752, 0.0402, 0.7148], ["Ca", "4c", 0.0846, 0.7512, 0.5743], ["Ca", "4c", 0.0973, 0.258, 0.5698], ["Ca", "4c", 0.1301, 0.5503, 0.8542], ["Ca", "4c", 0.1191, 0.2791, 0.1383], ["Ca", "4c", 0.132, 0.7708, 0.1375], ["Ca", "4c", 0.1627, 0.4915, 0.4315], ["Ca", "4c", 0.1697, 0.7656, 0.2855], ["Ca", "4c", 0.1838, 0.2687, 0.7877], ["Ca", "4c", 0.194, 0.2598, 0.293], ["Ca", "4c", 0.2488, 0.2388, 0.0023], ["Ta", "2a", 0, 0.5367, 0], ["Ta", "2b", 0, 0.5083, 0.5], ["Ta", "4c", 0.0383, 0.7771, 0.3548], ["Ta", "4c", 0.0615, 0.2625, 0.9308], ["Ta", "4c", 0.0599, 0.5299, 0.2101], ["Ta", "4c", 0.0654, 0.0307, 0.219], ["Ta", "4c", 0.0707, 0.5013, 0.7162], ["Ta", "4c", 0.116, 0.0202, 0.8556], ["Ta", "4c", 0.1331, 0.0289, 0.4281], ["Ta", "4c", 0.1869, 0.7798, 0.7838], ["Ta", "4c", 0.1884, 0.0107, 0.0701], ["Ta", "4c", 0.1896, 0.5112, 0.0718], ["Ta", "4c", 0.2119, 0.022, 0.6421], ["Ta", "4c", 0.2101, 0.5227, 0.641], ["Ta", "4c", 0.2483, 0.7622, 0.4978], ["O", "4c", 0.0045, 0.7099, 0.3114], ["O", "4c", 0.0048, 0.5114, 0.4535], ["O", "4c", 0.0077, 0.0067, 0.4495], ["O", "4c", 0.0128, 0.3146, 0.3054], ["O", "4c", 0.0142, 0.03, 0.1711], ["O", "4c", 0.02, 0.2813, 0.216], ["O", "4c", 0.0358, 0.0565, 0.0619], ["O", "4c", 0.0416, 0.5579, 0.2579], ["O", "4c", 0.0567, 0.4154, 0.0845], ["O", "4c", 0.0555, 0.1798, 0.8858], ["O", "4c", 0.0589, 0.802, 0.876], ["O", "4c", 0.0617, 0.9749, 0.6496], ["O", "4c", 0.0616, 0.3211, 0.9752], ["O", "4c", 0.0607, 0.52, 0.1653], ["O", "4c", 0.0657, 0.7199, 0.9775], ["O", "4c", 0.0651, 0.604, 0.6289], ["O", "4c", 0.0702, 0.2363, 0.4071], ["O", "4c", 0.0712, 0.8361, 0.4006], ["O", "4c", 0.0828, 0.9761, 0.7738], ["O", "4c", 0.0924, 0.5826, 0.7964], ["O", "4c", 0.0977, 0.0303, 0.264], ["O", "4c", 0.1026, 0.3072, 0.5086], ["O", "4c", 0.1027, 0.71, 0.5052], ["O", "4c", 0.1141, 0.7809, 0.2133], ["O", "4c", 0.1353, 0.5174, 0.0267], ["O", "4c", 0.1404, 0.7558, 0.0792], ["O", "4c", 0.1402, 0.5753, 0.3624], ["O", "4c", 0.149, 0.9344, 0.3429], ["O", "4c", 0.1589, 0.4517, 0.9229], ["O", "4c", 0.159, 0.2731, 0.6352], ["O", "4c", 0.1571, 0.3165, 0.7364], ["O", "4c", 0.1616, 0.7146, 0.7389], ["O", "4c", 0.1743, 0.0831, 0.9418], ["O", "4c", 0.1809, 0.5235, 0.6857], ["O", "4c", 0.1841, 0.9752, 0.024], ["O", "4c", 0.1867, 0.2357, 0.8395], ["O", "4c", 0.1867, 0.988, 0.5962], ["O", "4c", 0.1914, 0.8415, 0.8297], ["O", "4c", 0.1949, 0.043, 0.1167], ["O", "4c", 0.203, 0.101, 0.2076], ["O", "4c", 0.2082, 0.463, 0.2223], ["O", "4c", 0.2094, 0.2013, 0.4572], ["O", "4c", 0.2117, 0.8155, 0.4533], ["O", "4c", 0.2283, 0.0075, 0.5138], ["O", "4c", 0.2344, 0.0399, 0.6892], ["O", "4c", 0.2344, 0.2688, 0.3513], ["O", "4c", 0.234, 0.5326, 0.5963], ["O", "4c", 0.2366, 0.2582, 0.0629], ["O", "4c", 0.2431, 0.4927, 0.1155]], "relaxed_in": "BLYP", "starting_structure": "a measured one from the Crystallography Open Database"}, "notes_on_the_results": {"notes": ["Electronic permittivity ε∞, with the ions held: 4.59 along b, and from 4.53 to 4.61 in the plane of a and c, with a mean of 4.58. Well below the gap and above the vibrations, the mean gives a refractive index of 2.139, and the birefringence is 0.020.", "Born charges in e, as means over directions, with their range over an element's sites: Ca +2.52 to +2.65, Ta +6.50 to +7.53, O −3.06 to −2.38.", "The static permittivity is too unsure to count as a result. A polar vibration, at 30i cm⁻¹, is too near zero to tell whether the crystal would distort, since for such a vibration a real frequency under 60 cm⁻¹ can't be told from an imaginary one. From the electrons and the real vibrations alone, the static permittivity would be 95.8 along b, and from 57.5 to 76.4 in the plane of a and c, with a mean of 76.6.", "Optical vibrations at Γ, without the longitudinal shift, run from 30i to 878 cm⁻¹, and number 459. The lowest one's kinetic energy is 83% Ca, and the highest one's 100% O. With the field that a long polar wave brings, the highest frequency in any direction is 879 cm⁻¹.", "By site, the lowest vibration's kinetic energy is 80% Ca2."], "on_the_method": {"caveats": ["The static permittivity is too unsure to count as a result. A polar vibration, at 30i cm⁻¹, is too near zero to tell whether the crystal would distort, since for such a vibration a real frequency under 60 cm⁻¹ can't be told from an imaginary one."]}}, "run_times": {"this_calculation": ["Our DFT code, BLYP DFPT Γ-point phonons, permittivity and Born charges with their ground state (154 atoms, 9 k-points, further k-points of its own for the field's response): 9.0 h on 16 vCPUs (Intel Xeon)."]}}